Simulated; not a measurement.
{"subject": "A step of wet etching: the Ge–H bond of GeH(GeH₃)₂–H, attacked in water by HO₂⁻, as an oxidant, with 3 further water molecules", "context": "The cluster is a free molecule that stands for one site of germanium, with no lattice to hold it. The etchant is met in the SC-1 clean. Clusters and etchants are crossed systematically, so this needn't be a workable etch, and one step's rate isn't a film's etch rate.", "cluster_smiles": "[GeH3][GeH:1]([GeH3])[H:2]", "etchant_smiles": "[O-:3][OH:4]", "numbered_atoms": "1 is the centre, 2 leaves it, and 3 or an atom like it attacks, and parts from 4. Protons on N, O, S and halogens are free to move, so the names are of the starting forms.", "total_charge": -1, "method": {"search": "A learned potential (OrbMol-v2), with a correction for the solvent that we fitted to DFT, searched at random for the complexes, intermediates and saddles, with protons passing directly or by way of the other molecules. It kept only paths on which the named etchant breaks the named bond, though a water may bind the centre too, and which leave the cluster's other bonds whole. So an attack by another of the molecules, on another bond or on a capping group may be faster. Most of that search ran on a quicker network that we taught to copy the potential, which then refined the lowest. A further search sought only a 1,2-shift, in which the oxidant's O binds one end of the bond, and the other end moves on to it as the oxidant splits. All structures are closed shells, so no path by way of radicals, or of the solid's own electrons and holes, was searched.", "structures_and_vibrations": "B3LYP-D4 in PySCF, in a C-PCM continuum of water with SMD's radii (but at least 2 Å for metals), then converged the lowest candidates, followed each saddle downhill to both its ends by relaxations in short steps, and gave the vibrations, by differences of its forces. Its basis is def2-SVP on H to F, and def2-TZVP on heavier atoms without the main groups' f functions, with diffuse functions on N, chalcogens and halogens. Every structure, vibration and energy here is from DFT or beyond. ", "energies": "Final energies are single points by PySCF, in the def2-TZVPD basis with density fitting, in SMD's continuum of water at 25 °C, with SMD18's radii for Br and I and at least 2 Å for each metal. Elements past Kr have def2's scalar-relativistic core potentials, and there is no other relativity, no spin–orbit coupling and no counterpoise correction. The second continuum is C-PCM, with 1.2 times the van der Waals radii (1.32 Å for H, and at least 2.4 Å for metals) and no surface tensions. The values in a vacuum are on the same structures. There most ions with two or more negative charges don't bind their last electrons, which only the basis holds in. CCSD(T) is a composite estimate of its basis limit in a vacuum, with ωB97M-V's solvation energy added: Hartree–Fock in quadruple zeta, MP2's correlation extrapolated from triple and quadruple zeta (both by PySCF), and Psi4's DLPNO-CCSD(T) less its local MP2 in triple zeta, with its normal cut-offs, but for a tight one on pairs and looser ones on triples. The bases are jun-cc-pV(n+d)Z for H, B to F and Al to Cl, cc-pwCVnZ for the d block, and aug-cc-pwCVnZ less its highest diffuse shell for the heavier p block, with core potentials from Cu on. The d block's outer cores and the heavier p block's d shells are correlated, and other cores are frozen. On 14 small reactions of ours, the local approximation was 0.014 eV (0.6% of their mean size) from canonical CCSD(T) on average, and at most 0.04 eV (3%), and bound every complex a little too weakly.", "charges_and_bond_orders": "Charges, Wiberg's bond orders (both in intrinsic atomic orbitals) and frontier levels are ωB97M-V's in SMD. Atoms are numbered by their lines in that point's own structure, and angles are in degrees.", "free_energies": "A free energy adds to each method's energy the zero-point and thermal terms of a rigid rotor and harmonic oscillator, with Grimme's free-rotor entropy for soft modes, at 1 mol/L. Each state is the lowest arrangement that was found for it, with no symmetry number or entropy of conformers, so values are for one bond. Changes of conformer and of hydrogen bonds, the moves of protons away from an intermediate's centre or within the reactants' and products' complexes, and a metal's uptake of water are all taken to be fast.", "barriers_and_rates": "The barrier is the largest rise in free energy along the path, from the separate reactants, their complex, or any intermediate that is reached before that rise's top. B3LYP-D4, with estimated thermal terms, judges which minima off the path are so reached. But where such a minimum seemed deep enough to raise the barrier, and its way in lay within about 30 kJ/mol of that top, ωB97M-V at 25 °C settles it for all methods. Every method's barrier is along the path that is lowest by ωB97M-V, which needn't be its own lowest. Rates are Eyring's, with no tunnelling or recrossing. The continuum is that of pure water at 25 °C at every temperature, which is a rough stand-in for a hot or concentrated bath, and its own entropy is counted in the energy. Bringing molecules together costs a gas's entropy here, so a barrier from the separate reactants probably grows too fast with temperature, by roughly 15 kJ/mol in 100 K, and these rates give no reliable activation energy."}, "known_errors": "These calculations missed their check against measurements, in every method. On 31 measured rates of molecules in water, ωB97M-V's barriers are 13 kJ/mol (17%) off on average, which is over a hundredfold in rate. It orders 49 of 53 clearly different pairs of molecules' rates rightly, but its differences are about as far off as the measured ones are large. Against 19 etch rates of Si, Ge and their compounds, each taken as one site's barrier, it's 27 kJ/mol (30%) off, and orders only 16 of 21 clear pairs rightly, so it doesn't predict selectivities. Its 22 activation energies are 30 kJ/mol (51%) too low on average. No molecule tested an oxidation, fluoride's attack on Si, or any bond of Si or Ge but Si–O, and nothing tested HfO₂, ZrO₂, a low-k film or any III–V compound but AlN. For bonds of Ge, ωB97M-V rightly makes SiGe slower than Si in TMAH, but with a barrier 40 kJ/mol (46%) too high. That of Ge in H₂O₂ is 57 (83%) too high, which wrongly makes it slower than Si there, though it really etches far faster. In our oxidations by peroxides, ωB97M-V is on average 14 kJ/mol (about 12% of the barrier) above CCSD(T) at 100 highest saddles whose O–O is over 1.7 Å, by up to 49, but on average level with it at 292 shorter ones. So a barrier with a long O–O is probably too high, and its choice between two mechanisms with unlike O–O lengths is unreliable. The products' complex is the lowest oxidised form that was found, which may lie further steps beyond the last saddle. In our own tests, three new searches in place of the one, with an earlier and less thorough way of following them up, moved 102 barriers by 4 kJ/mol (6%) on average, 13 of them by over 10, and by at most 26. Converging and vibrating the structures again in a triple-zeta basis on every atom moved 21 smaller cases' barriers by 1.2 kJ/mol (1.4%) on average, and by at most 4. The forces leave out the grid's response. Adding it, on a finer grid, moved 34 structures' free energies by 0.3 kJ/mol on average (0.4% of a typical barrier), and by at most 3.", "separate_reactants": {"about": "The zero of every level is the cluster alone at 1 mol/L, and the etchant together with its waters at 1 mol/L, each in the continuum. The etchant's waters are arranged as in a further search, for forms with fewer hydrogen bonds, whose softer vibrations lower the free energy. ", "cluster": {"centre": "Ge2", "centre's_charge": 0.15, "centre's_neighbours": [{"atoms": "Ge2–H7", "group": "H, which leaves", "length_ang": 1.546, "bond_order": 0.97, "charge": -0.08}, {"atoms": "Ge2–Ge1", "group": "GeH₃", "length_ang": 2.437, "bond_order": 0.99, "charge": 0.28, "angle_from_the_leaving_atom": 110}, {"atoms": "Ge2–Ge3", "group": "GeH₃", "length_ang": 2.437, "bond_order": 0.99, "charge": 0.28, "angle_from_the_leaving_atom": 110}, {"atoms": "Ge2–H8", "group": "H", "length_ang": 1.546, "bond_order": 0.97, "charge": -0.08, "angle_from_the_leaving_atom": 107}], "highest_filled_eV": -9.348, "lowest_empty_eV": 1.337}, "etchant_with_its_waters": {"molecules": "HO₂⁻ + 3 H₂O", "highest_filled_eV": -8.871, "imaginary_modes_counted_as_real_per_cm": ["54i"]}}, "mechanism": "oxidation in one step", "lowest_path_found": [{"point": "the reactants' complex", "molecules": "Ge₃H₈ + HO₂⁻ + 3 H₂O", "free_energy_at_25_C_kJ_per_mol": {"ωB97M-V": 31.7, "PBE0-D3(BJ)": 32.4, "r²SCAN-D4": 31.6, "LC-ωPBE-D3(BJ)": 33.1, "CCSD(T)": 34.1, "ωB97M-V in C-PCM": 42.7}, "energy_without_thermal_terms_by_ωB97M-V_kJ_per_mol": -26.8, "centre": "Ge2", "centre's_charge": 0.14, "centre's_neighbours": [{"atoms": "Ge2–H4", "group": "H, which leaves", "length_ang": 1.547, "bond_order": 0.97, "charge": -0.07}, {"atoms": "Ge2–Ge1", "group": "GeH₃", "length_ang": 2.436, "bond_order": 1.0, "charge": 0.27, "angle_from_the_leaving_atom": 108}, {"atoms": "Ge2–Ge3", "group": "GeH₃", "length_ang": 2.436, "bond_order": 0.99, "charge": 0.28, "angle_from_the_leaving_atom": 108}, {"atoms": "Ge2–H13", "group": "H", "length_ang": 1.547, "bond_order": 0.96, "charge": -0.08, "angle_from_the_leaving_atom": 107}]}, {"point": "saddle 1", "what": "Between the two ends of its descents, Ge2–O5 forms, H4–O5 forms, Ge2–H4 breaks and O5–O6 breaks.", "unstable_mode_per_cm": "743i", "that_mode_mostly_changes": ["H4–O5", "Ge2–H4", "O5–O6"], "free_energy_at_25_C_kJ_per_mol": {"ωB97M-V": 146.9, "PBE0-D3(BJ)": 121.6, "r²SCAN-D4": 85.7, "LC-ωPBE-D3(BJ)": 173.0, "CCSD(T)": 121.4, "ωB97M-V in C-PCM": 155.1}, "energy_without_thermal_terms_by_ωB97M-V_kJ_per_mol": 88.2, "centre": "Ge2", "centre's_charge": 0.17, "centre's_neighbours": [{"atoms": "Ge2–H4", "group": "H, which leaves", "length_ang": 1.661, "bond_order": 0.61, "charge": 0.07}, {"atoms": "Ge2–Ge1", "group": "GeH₃", "length_ang": 2.437, "bond_order": 0.98, "charge": 0.28, "angle_from_the_leaving_atom": 107}, {"atoms": "Ge2–Ge3", "group": "GeH₃", "length_ang": 2.436, "bond_order": 0.99, "charge": 0.28, "angle_from_the_leaving_atom": 111}, {"atoms": "Ge2–O5", "group": "O(O)", "length_ang": 2.882, "bond_order": 0.16, "charge": -0.63, "hydrogen_bonds_accepted": 2, "angle_from_the_leaving_atom": 10}, {"atoms": "Ge2–H13", "group": "H", "length_ang": 1.55, "bond_order": 0.96, "charge": -0.07, "angle_from_the_leaving_atom": 105}], "other_changing_bonds": [{"atoms": "H4–O5", "length_ang": 1.279, "bond_order": 0.34}, {"atoms": "O5–O6", "length_ang": 1.806, "bond_order": 0.61}]}, {"point": "the products' complex", "molecules": "Ge₃H₇O⁻ + 4 H₂O", "free_energy_at_25_C_kJ_per_mol": {"ωB97M-V": -318.0, "PBE0-D3(BJ)": -321.0, "r²SCAN-D4": -323.2, "LC-ωPBE-D3(BJ)": -319.0, "CCSD(T)": -329.6, "ωB97M-V in C-PCM": -315.9}, "energy_without_thermal_terms_by_ωB97M-V_kJ_per_mol": -390.3, "centre": "Ge2", "centre's_charge": 0.58, "centre's_neighbours": [{"atoms": "Ge2–H4", "group": "H(O), which leaves", "length_ang": 2.833, "bond_order": 0, "charge": 0.37}, {"atoms": "Ge2–Ge1", "group": "GeH₃", "length_ang": 2.448, "bond_order": 0.94, "charge": 0.22}, {"atoms": "Ge2–Ge3", "group": "GeH₃", "length_ang": 2.448, "bond_order": 0.95, "charge": 0.22}, {"atoms": "Ge2–O6", "group": "O", "length_ang": 1.785, "bond_order": 0.87, "charge": -0.96, "hydrogen_bonds_accepted": 2}, {"atoms": "Ge2–H13", "group": "H", "length_ang": 1.557, "bond_order": 0.91, "charge": -0.12}]}], "barrier": {"at_25_C_kJ_per_mol": {"ωB97M-V": 146.9, "PBE0-D3(BJ)": 121.6, "r²SCAN-D4": 85.7, "LC-ωPBE-D3(BJ)": 173.0, "CCSD(T)": 121.4, "ωB97M-V in C-PCM": 155.1}, "range_over_the_methods_kJ_per_mol": 87.3, "that_range_as_percent_of_ωB97M-V's_barrier": 59, "by_ωB97M-V_it_runs": "from the separate reactants to saddle 1", "its_parts_by_ωB97M-V_kJ_per_mol": {"energy_in_a_vacuum": 59.8, "the_continuum": 28.4, "zero_point_energy": 0.4, "thermal_enthalpy": -1.4, "minus_T_times_entropy": 59.6}, "the_same_rise_by_the_structures'_B3LYP-D4_kJ_per_mol": 116.6}, "rates": [{"celsius": 25, "barrier_by_ωB97M-V_kJ_per_mol": 146.9, "log10_of_the_rate_per_second_with_1_mol_per_L_of_etchant": {"ωB97M-V": -12.9, "PBE0-D3(BJ)": -8.5, "r²SCAN-D4": -2.2, "LC-ωPBE-D3(BJ)": -17.5, "CCSD(T)": -8.5, "ωB97M-V in C-PCM": -14.4}, "log10_of_the_dilute_rate_constant_from_the_separate_reactants_by_ωB97M-V_L_per_mol_s": -12.9}, {"celsius": 80, "barrier_by_ωB97M-V_kJ_per_mol": 157.5, "log10_of_the_rate_per_second_with_1_mol_per_L_of_etchant": {"ωB97M-V": -10.4, "PBE0-D3(BJ)": -6.7, "r²SCAN-D4": -1.4, "LC-ωPBE-D3(BJ)": -14.3, "CCSD(T)": -6.7, "ωB97M-V in C-PCM": -11.6}}], "net_reaction": {"about": "That bond's reaction with the neutral reagent, between separate molecules in the continuum with no explicit water, each at 1 mol/L but for water, which is pure. The path's own products may differ from these, as by taking up water. Against eight measured equilibria, ωB97M-V's net reactions are 28 kJ/mol (109%) too favourable for the four in which HF replaces a borate's OH, and 6 (47%) off on average for the rest.", "smiles": "OO + [GeH3][GeH2][GeH3] >> O + [OH][GeH]([GeH3])[GeH3]", "free_energy_at_25_C_kJ_per_mol": {"ωB97M-V": -351.1, "PBE0-D3(BJ)": -346.7, "r²SCAN-D4": -348.1, "LC-ωPBE-D3(BJ)": -351.4, "CCSD(T)": -360.8, "ωB97M-V in C-PCM": -342.4}, "energy_without_thermal_terms_by_ωB97M-V_kJ_per_mol": -367.5}, "starts_in_the_search": 10883, "doubts": ["Some of these results are doubtful; see the notes after them."], "series": ["Ge–H, with H or GeH₃ on the centre, in which what changes is the number of GeH₃ groups on the centre", "MH–H with two M′H₃ groups, in which what changes is the elements M and M′", "GeH(GeH₃)₂–H with each etchant"], "structures_ang": {"the separate cluster": ["Ge 0.078 -1.775 1.013", "Ge -0.942 0.286 0.205", "Ge 0.616 1.564 -1.163", "H 1.325 -1.458 1.865", "H -0.905 -2.591 1.881", "H 0.518 -2.656 -0.175", "H -2.202 -0.053 -0.624", "H -1.400 1.145 1.406", "H -0.028 2.865 -1.689", "H 1.074 0.728 -2.376", "H 1.867 1.945 -0.344"], "the reactants' complex": ["Ge -0.335 -0.091 -2.511", "Ge -1.753 1.395 -1.202", "Ge -2.407 0.524 0.978", "H -3.036 1.683 -2.017", "O 1.204 -0.524 0.962", "O 1.132 -0.550 2.422", "O -0.156 -2.670 0.284", "O 3.602 -1.482 0.439", "O 1.741 2.001 0.452", "H 1.046 -0.297 -1.865", "H -1.012 -1.467 -2.679", "H -0.121 0.507 -3.920", "H -1.037 2.753 -1.005", "H -3.726 1.183 1.442", "H -1.342 0.827 2.052", "H -2.636 -1.000 0.932", "H 0.248 -0.180 2.594", "H 0.351 -1.832 0.528", "H -1.085 -2.399 0.290", "H 2.693 -1.100 0.651", "H 4.196 -0.718 0.442", "H 0.931 2.401 0.105", "H 1.501 1.037 0.626"], "saddle 1": ["Ge 0.207 -3.332 0.637", "Ge -1.357 -1.482 0.368", "Ge -1.704 -0.858 -1.960", "H -0.744 -0.204 1.234", "O -0.033 0.836 1.455", "O 0.839 2.276 2.107", "O 1.891 3.130 -0.231", "O -1.083 2.507 -0.391", "O 1.843 0.263 -0.410", "H -0.425 -4.645 0.129", "H 1.492 -3.064 -0.170", "H 0.588 -3.518 2.121", "H -2.709 -1.805 1.054", "H -0.390 -0.334 -2.573", "H -2.151 -2.098 -2.765", "H -2.787 0.230 -2.099", "H 1.488 1.775 2.626", "H -0.768 1.858 0.298", "H 1.540 2.909 0.675", "H -0.258 2.958 -0.638", "H 2.036 2.235 -0.595", "H 1.336 -0.079 -1.162", "H 1.150 0.443 0.291"], "the products' complex": ["Ge 1.483 -2.433 -0.425", "Ge -0.530 -1.278 0.356", "Ge -2.053 -0.836 -1.509", "H 0.803 0.081 2.453", "O 1.342 -0.022 3.305", "O -0.056 0.267 1.113", "O -0.111 3.103 -1.327", "O -1.792 2.164 0.712", "O 1.844 1.374 -0.301", "H 1.160 -3.813 -1.042", "H 2.492 -2.658 0.726", "H 2.202 -1.596 -1.509", "H -1.252 -2.165 1.413", "H -3.316 -0.072 -1.047", "H -1.360 0.027 -2.587", "H -2.521 -2.145 -2.188", "H 1.122 0.921 0.254", "H 0.653 2.534 -1.080", "H -0.791 2.846 -0.663", "H -2.584 1.734 0.357", "H -1.142 1.400 0.895", "H 2.257 -0.119 3.005", "H 2.151 0.686 -0.911"]}, "notes_on_the_results": {"doubts": ["The structures' own method gives a barrier 30 kJ/mol lower, so ωB97M-V's own saddle may lie elsewhere."]}, "run_times": ["search by a learned potential (OrbMol-v2) plus a model of solvation, 5 runs (11 to 23 atoms): 18 to 1,514 s each on 16 vCPUs (AMD EPYC).", "convergence of saddles, with the descents to their ends, by B3LYP-D4 in C-PCM water, in PySCF, 2 runs (23 atoms): 461 to 776 s each on 8 vCPUs (AMD EPYC).", "relaxation of the lowest candidates by B3LYP-D4 in C-PCM water, in PySCF, 2 runs (23 atoms): 418 to 494 s each on 8 vCPUs (AMD EPYC, Intel Xeon).", "search by a learned potential (OrbMol-v2) plus a model of solvation (23 atoms): 358 s on 32 vCPUs (AMD EPYC).", "vibrations by B3LYP-D4 in C-PCM water, in PySCF, 4 runs (12 to 23 atoms): 214 to 1,190 s each on 16 vCPUs (AMD EPYC, Intel Xeon).", "def2-TZVPD single points in PySCF, in four functionals in SMD water, and in ωB97M-V also in C-PCM and a vacuum, 10 runs (3 to 23 atoms): 18 to 915 s each on 4 vCPUs (AMD EPYC, Intel Xeon).", "relaxation of the lowest candidates by B3LYP-D4 in C-PCM water, in PySCF, 6 runs (3 to 12 atoms): 17 to 139 s each on 4 vCPUs (AMD EPYC).", "vibrations by B3LYP-D4 in C-PCM water, in PySCF, 5 runs (3 to 12 atoms): 7 to 227 s each on 4 vCPUs (AMD EPYC).", "search by a learned potential (OrbMol-v2) plus a model of solvation, with no result as it stopped with an error: 42 s on 16 vCPUs (Intel Xeon).", "search by a learned potential (OrbMol-v2) plus a model of solvation, 2 runs (3 to 4 atoms): 10 to 60 s each on 4 vCPUs (AMD EPYC)."]}